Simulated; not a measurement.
{"formula": "CdMnPuO6", "space_group": "P-31c", "property": "orbital make-up of the electronic states", "method": {"name": "r²SCAN+U (U = 1.7 eV on Mn and 1 eV on Pu), with Löwdin's projections of the states", "program": "dft", "known_error": "We haven't tested it with a U on an f shell, and without a U another choice of orbitals often changes a share by 10 to 60% of itself, and typically moves a centre by 0.1 eV, or by 0.3 for an early metal's d and 0.7 for a metal's p."}, "notes": ["The DFT code projects the states on free atoms' orbitals, made orthogonal by Löwdin's method, and our own script averages over energy, so counts and shares are approximate.", "A shell's centre is the mean energy of the middle 80% of its filled states, over all its element's atoms, and its marks are the means around their 10% and 90% points. Its count includes its share of the bonds, so a formally empty shell has one too.", "What a shell has below the lowest energy that is counted, as in the 2s bands of N, O and F, is left out, so its count can be short.", "In our tests against measurement (in arXiv:1505.05245 and arXiv:2007.11150), r²SCAN put the d states of Zn and Cd 1.6 to 3.2 eV too high.", "Energies are from the valence-band top, and states are counted down to −12 eV, or −17 for Cd 4d. A shell may have gaps between its marks, so its centre is a mean and needn't be a level. Weight in a distant band can pull a mark far out, and the centre too.", "The U lowers the filled states of the shell that it acts on and raises the empty ones, so these figures depend on its size.", "In reality the 5f states of Pu are much changed by spin–orbit coupling and by correlation, which are left out, so their figures are only a rough guide.", "The shares of the highest filled and the lowest empty state are means over any states that are degenerate with them. Those within 0.3 eV can differ, since a flatter band nearby can outweigh that state.", "The rest of the states lies in shells that aren't named, such as most elements' outer s, or in no orbital, as between the atoms. Most metals' empty p shells aren't projected on, so their neighbours' counts and shares take in part of that weight.", "The d shell of Pu is wide enough to take in part of the neighbours' states, so its weight in the filled states can be too high.", "The remaining notes are on the crystal's structure and ground state.", "In our tests on oxides, the gap in r²SCAN with a U missed measured ones by 0.5 eV on average, and was about as often too wide as too narrow.", "With spin–orbit coupling a gap in r²SCAN+U is usually too narrow, so it needn't be nearer the real one than the gap without.", "r²SCAN+U can choose the wrong magnetic order, or give one to a crystal that really has none."], "caution": "The crystal's structure or ground state is in some doubt; see the notes after the results.", "values": {"filled_shells": {"Cd 4d": {"electrons_per_atom": 9.9, "centre_eV": -6.78, "lower_mark_eV": -7.1, "upper_mark_eV": -5.0}, "Mn 3d": {"electrons_per_atom": 4.8, "centre_eV": -4.27, "lower_mark_eV": -5.8, "upper_mark_eV": -1.6}, "Pu 6d": {"electrons_per_atom": 1.5, "centre_eV": -4.08, "lower_mark_eV": -6.1, "upper_mark_eV": -2.0}, "Pu 5f": {"electrons_per_atom": 4.7, "centre_eV": -2.05, "lower_mark_eV": -4.0, "upper_mark_eV": -0.5}, "O 2p": {"electrons_per_atom": 4.7, "centre_eV": -2.97, "lower_mark_eV": -5.3, "upper_mark_eV": -1.1}}, "shares_within_0.3_eV_of_the_valence_band_top_percent": {"Pu 5f": 47, "O 2p": 44, "Mn 3d": 4, "Cd 4d": 2, "Pu 6d": 1, "the rest": 3}, "shares_within_0.3_eV_of_the_conduction_band_bottom_percent": {"Pu 5f": 73, "O 2p": 18, "Mn 3d": 6, "the rest": 3}, "shares_of_the_highest_filled_state_percent": {"O 2p": 49, "Pu 5f": 42, "Mn 3d": 4, "Cd 4d": 2, "the rest": 2}, "shares_of_the_lowest_empty_state_percent": {"Pu 5f": 68, "O 2p": 19, "Mn 3d": 11, "the rest": 2}, "other_spins_edge_below_the_valence_band_top_eV": 0.62, "other_spins_edge_above_the_conduction_band_bottom_eV": 0.85, "top_and_bottom_have_opposite_spins": false}, "structure": {"cell": {"a": 5.242, "c": 9.512}, "sites": [["Cd", "2b", 0, 0, 0], ["Mn", "2c", "1/3", "2/3", 0.25], ["Pu", "2d", "2/3", "1/3", 0.25], ["O", "12i", 0.0227, 0.3713, 0.1395]], "relaxed_in": "r²SCAN+U (U = 1.7 eV on Mn and 1 eV on Pu)", "starting_structure": "a calculated one from the Alexandria database"}, "ground_state": {"method": "r²SCAN+U", "program": "dft", "energy_above_hull_meV_per_atom": 132, "magnetic_order": "ferromagnetic"}, "notes_on_the_results": {"notes": ["The remaining notes are on the crystal's structure and ground state.", "The ground state's moments on plutonium are the spins alone, without the orbital moments that spin–orbit coupling brings. The real moments on plutonium, and their order, may be quite different, or they may vanish.", "The electrons with a U may settle in several states, and this is the lowest that a search found in this cell."]}, "run_times": {"this_property": ["r²SCAN+U single point with density of states (18 atoms, 108 k-points, 864-point k-mesh for the density of states, spin-polarised): 74 s on 16 vCPUs (Intel Xeon)."]}}